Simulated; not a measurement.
{"formula": "Hf3Al3C5", "space_group": "P6_3/mmc", "property": "dilute substitutional solute", "of": {"solute": "Rh"}, "method": {"name": "r²SCAN supercell, relaxed in a fixed cell and corrected for its strain", "program": "dft", "known_error": "In pure non-magnetic metals, plain r²SCAN missed 22 measured heats of solution by 0.13 eV on average and up to 0.5, 32 changes of volume by 0.6 Å³ and up to 3.8, with transition metals' the worst, and 18 bindings with a vacancy by 0.07 eV and up to 0.2, and all three heats at saturation were 0.3 to 0.7 eV too high; no compound was checked."}, "notes": ["One atom of Rh took the place of one of Al or C or Hf in a supercell of 154 atoms that repeats every 8.8 Å, and the atoms were relaxed in the fixed cell. Each of seven unlike sites was calculated.", "An element's sites are numbered in the order in which the structure lists them.", "The values leave out spin–orbit coupling."], "structure": {"cell": {"a": 3.319, "c": 27.392}, "sites": [["Hf", "2a", 0, 0, 0], ["Hf", "4f", "1/3", "2/3", 0.5944], ["Al", "2b", 0, 0, 0.25], ["Al", "4f", "1/3", "2/3", 0.1765], ["C", "2c", "1/3", "2/3", 0.25], ["C", "4e", 0, 0, 0.151], ["C", "4f", "1/3", "2/3", 0.0497]], "relaxed_in": "r²SCAN", "starting_structure": "a calculated one from the Materials Project"}, "values": {"replaces": "Al", "site": ["Al", "4f", "1/3", "2/3", 0.1765], "heat_of_solution_from_its_element_eV": 2.08, "chemical_potential_of_the_replaced_atom_for_that_heat_from_its_element_eV": -0.42, "heat_of_solution_at_saturation_eV": 3.99, "change_of_volume_Å3_per_solute_atom": 2.6}, "ground_state": {"method": "r²SCAN", "program": "dft", "energy_above_hull_meV_per_atom": 0, "magnetic_order": "none"}, "notes_on_the_results": {"notes": ["Its heat of solution on Al2 is 2.08 eV, counted from fcc Rh (space group Fm-3m). That is for the growth of the host that favours the solute most, with a chemical potential, counted from the element at 0 K, of −0.42 eV for Al, in equilibrium with elemental C and solid Hf₄Al₃C₆ (structure by analogy). The heat would be 2.25 eV on C2, 2.38 eV on Hf2, 2.50 eV on Hf1, 3.33 eV on C1, 3.59 eV on Al1 and 3.95 eV on C3, in the growth that favours each. So those differences needn't be site preferences. The Rh prefers the site of Al2 to that of Hf2 by 0.35 eV where the host is grown poorest in Al, the site of C2 to that of Al2 by 0.21 eV where it is poorest in C, and the site of Al2 to that of Hf2 by 0.27 eV where it is poorest in Hf. At saturation the heat on Al2 is 3.99 eV, with chemical potentials, counted from the elements at 0 K, of −1.91 eV for Rh and −0.42 eV for Al, in equilibrium with elemental C, solid Hf₄Al₃C₆ (structure by analogy) and solid RhAl from the Materials Project. That heat depends on how stable solid Hf₄Al₃C₆ really is, for which only a predicted structure was used. The higher the heat at saturation, the less dissolves.", "With the Rh on Al2, relaxing moves the nearest atoms: 4 C by 0.17 Å outwards on average. The Rh ends 0.08 Å off the site, and as nearest neighbours has 4 C at 2.17 to 2.29 Å. By the cell's stress and the host's bulk modulus, each atom of Rh would swell the crystal by 2.6 Å³, or 22% of a mean atom's volume. The Rh has next to no moment.", "On C2 the Rh would change the volume by +13.4 Å³, has next to no moment, and has 4 Al at 2.32 to 2.44 Å and 3 Hf at 2.63 Å. On Hf2 it would change the volume by −3.6 Å³, has next to no moment, and has 6 C at 2.23 to 2.51 Å. On Hf1 it would change the volume by −3.7 Å³, has next to no moment, and has 6 C at 2.34 Å. On C1 it would change the volume by +11.1 Å³, ends 0.95 Å off the site, has next to no moment, and has 5 Al at 2.18 to 2.54 Å and 2 C at 2.53 to 2.56 Å.", "No site between the atoms was calculated. Each cell was relaxed again after the Rh had been pushed 0.3 Å off its place, so that no symmetry could hold it. That lowered the cell's energy by 1.63 eV for the lone Rh on C1, and the results above are for that form. That relaxation also gained 0.07 eV for the lone Rh on Al1, but a later run or check failed there, so the results above leave that out. A lower form may still have been missed. Zero-point motion and the entropy of vibrations are left out."]}, "run_times": {"this_property": ["Choice of a supercell, 2 runs: 2 s each on 16 vCPUs (AMD EPYC).", "r²SCAN single point (22 atoms, 1,029 k-points): 1.8 min on 16 vCPUs (AMD EPYC).", "r²SCAN single point, 24 runs: from 74 s (154 atoms, 9 k-points, spin-polarised) to 13 min (154 atoms, 147 k-points, spin-polarised) on 16 vCPUs (AMD EPYC), summing to 2.2 h.", "r²SCAN single point, 4 runs (154 atoms, 147 k-points): 13 to 17 min each on 32 vCPUs (Intel Xeon), summing to 59 min.", "r²SCAN relaxation in a fixed cell, 25 runs (154 atoms, 9 k-points): from 41 s (4 steps) to 14 min (spin-polarised, 11 steps) on 16 vCPUs (AMD EPYC), summing to 88 min.", "r²SCAN single point, out of memory (154 atoms, 147 k-points, spin-polarised): 35 s on 16 vCPUs (AMD EPYC).", "Together these used 91 vCPU-hours.", "Its runs, timed or not, include those on the perfect crystal, but not any shared ones behind its elements' energies and its competing phases."]}}